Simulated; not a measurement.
{"formula": "KPrO2", "space_group": "R-3m", "property": "electronic permittivity and Born charges", "method": {"name": "HSE06 perturbation theory, with the ions held, on the structure from r²SCAN", "program": "our DFT code", "known_error": "In our tests of HSE06 on 19 crystals without moments, the electronic permittivity was typically 2% from the measured one, and at worst 35% too low, but no tested crystal had 4f in the core."}, "notes": ["The indices and the reflectance, at normal incidence, hold well below the gap and above the vibrations, and the polarisability is by Clausius and Mossotti's relation. A single permittivity is a mean over directions, and the single index and the reflectance follow from the mean electronic permittivity. The principal indices are listed lowest first, and the birefringence is their spread.", "Tensors have x along a and y in the plane of a and b, and a Born tensor is that of the atom at its site's listed position, with a row for each direction of the field.", "The structure's stability wasn't tested in HSE06.", "The remaining notes are on the crystal's structure and ground state.", "Pr is calculated as trivalent, with its 4f electrons held in the core, so their moment and levels are left out. Its PAW file is pslibrary's, regenerated with an added f projector that was set by agreement with VASP.", "Pr's filled 4f level can really lie above the anions' bands, and narrow the gap greatly.", "The gap in r²SCAN is usually too narrow, unless a real 4f level lies inside it."], "caution": "The crystal's structure or ground state is in some doubt; see the notes after the results.", "structure": {"cell": {"a": 3.663, "c": 18.761}, "sites": [["K", "3a", 0, 0, 0], ["Pr", "3b", 0, 0, 0.5], ["O", "6c", 0, 0, 0.2316]], "relaxed_in": "r²SCAN", "starting_structure": "a measured one from the Crystallography Open Database"}, "values": {"electronic_permittivity": 3.34, "refractive_index": 1.83, "principal_refractive_indices": [1.711, 1.884, 1.884], "birefringence": 0.173, "reflectance_below_the_gap": 0.086, "electronic_polarisability_Å3_per_formula_unit": 7.61, "electronic_permittivity_tensor": [[3.55, 0, 0], [0, 3.55, 0], [0, 0, 2.93]], "born_charges_e": [{"site": "K", "mean": 1.18, "tensor": [[1.04, 0, 0], [0, 1.04, 0], [0, 0, 1.46]]}, {"site": "Pr", "mean": 3.74, "tensor": [[4.38, 0, 0], [0, 4.38, 0], [0, 0, 2.47]]}, {"site": "O", "mean": -2.46, "tensor": [[-2.71, 0, 0], [0, -2.71, 0], [0, 0, -1.97]]}]}, "ground_state": {"method": "r²SCAN", "program": "our DFT code", "energy_above_hull_meV_per_atom": 0, "magnetic_order_without_4f_moments": "none"}, "notes_on_the_results": {"notes": ["The remaining notes are on the crystal's structure and ground state.", "Learned potentials relaxed some other structures of this formula and put them higher, and DFT didn't calculate them, so one may still be lower."]}, "run_times": {"this_property": ["Our DFT code, HSE06 single point (4 atoms, 32 k-points): 8 s on 16 vCPUs (AMD EPYC).", "Our DFT code, HSE06 DFPT permittivity and Born charges with their ground state (4 atoms, 32 k-points, 256-point k-mesh for the field's response in a reduced basis, 400-point k-mesh for the sum of the electric susceptibility, 48-point k-mesh for the exact exchange in that response): 4.2 min on 16 vCPUs (AMD EPYC).", "Together these used 70 vCPU-minutes."]}}